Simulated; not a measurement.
{"title": "A matched pair for the selective deposition of Ir: Ir(MeCp)(chd), with BuSH as the inhibitor, on TiN(100) and on Si₃N₄", "precursor": "Ir(MeCp)(chd) [(1,3-cyclohexadiene)(methylcyclopentadienyl)iridium]", "inhibitor": "BuSH [butanethiol]", "co-reactant": "H₂ [hydrogen]", "series": ["Selective deposition: each precursor, after BuSH [butanethiol], on two surfaces. The first is bare TiN(100), and the second is amorphous Si₃N₄ with 4.3 NH₂ and 4.3 NH per nm²"], "method": "Plane-wave PAW DFT, on periodic slabs. Learned potentials quenched any glass and proposed the poses and paths, and r²SCAN+rVV10 refined the lowest, so it gives the structures, bond lengths and charges. The other functionals' energies are single points on those structures, with hybrids only where the slab has a gap. A lower pose or path may exist, and only a few sorts of first reaction were searched. On a layer those were up to three sorts at what is left of the surface, and one attack on the inhibitor.", "known_errors": "Such calculations failed our test of whether they predict a measured selectivity. A kinetic rule, which we fixed beforehand, turned their energies into a call of growth on one surface, on the other, or with no selectivity. It was right for 22 of 50 published cases (44%), where always saying “no selectivity” is right for 25. Of the 25 selective cases it got 6 and had 3 backwards, and it called 9 of the other 25 selective. Where all the functionals agreed it was right for 19 of 38. On 24 further cases it got 11, as does that same guess. This tests the slabs, the energies and that rule together, and says nothing of any one energy's accuracy. The simpler comparisons of rates that are given here weren't tested themselves, and neither they nor the methods' agreement should be read as a forecast of whether or where a film grows. Each surface is one small, ideal patch, which is taken to stay as it is. A rate is that of the most reactive site that was found, however scarce, so a face with few such sites can seem as reactive as one with many. Steps, grain boundaries, dirt, later reactions, the precursor's decomposition in the gas and the growth of nuclei are left out, so a ratio of first steps' rates isn't a film's selectivity. This method's transition states missed our check against measurements: r²SCAN+rVV10 put 18 of 19, mostly of small molecules on silicon and metals, lower against the gas than experiments do, and was off by 0.38 eV on average (76% of their mean size, or 3.7 decades in a rate at 250 °C), and rev-vdW-DF2 by 0.30 eV (59%). A second check judged r²SCAN+rVV10's mean errors by pass marks that we fixed beforehand. Its measurements are mostly of small molecules, and its desorptions mostly of weakly bound ones, near 200 K. The 55 free-energy barriers to desorption from metals were 22% off, mostly too high, which passes, but is no better than guessing one value for all (rev-vdW-DF2 was 30% off, mostly too low, and misses). Without Au and Ag r²SCAN+rVV10's error is 32%, which would miss. The 31 on bare oxides and graphite were 18% off, which passes (rev-vdW-DF2 was 29% off, and misses). The 20 prefactors of desorption were 1.5 decades off, mostly too high, which only just passes, but is no better than guessing one value for all. The 16 free-energy barriers to a first reaction on metals were 26% off, mostly too low, which misses (rev-vdW-DF2 was 26% off, mostly too low, and misses). The 14 free-energy barriers to a layer's decomposition on metals were 51% off, mostly too high, which misses, and is no better than guessing one value for all (rev-vdW-DF2 was 50% off, and misses). The worst was four times too high, in a perfect layer that left its fragments no free site, and 3 more layers gave no value. The 10 chances that a precursor reacts at a collision were 4.2 decades off, too high in 8, which misses, and is no better than guessing one value for all (rev-vdW-DF2 was 4.0 decades off, too high in 8, and misses). About half of those references are our estimates from the dose that saturates a face, whereas the calculation is for its best site. The 12 chances that H₂ or CH₄ reacts at a collision with a metal were 1.6 decades off, too high in 12, which passes (rev-vdW-DF2 was 1.0 decades off, too high in 10, and passes). The 43 full layers' densities were 27% off, which misses. On metals the outcome was right for 42 of 43 molecules that react on heating, and 18 of 27 that leave whole, which misses. Another 5 of its slowest cases hadn't ended. No rate was checked for a precursor of Mo, Ru or Hf, on a native oxide, or for any precursor on a layer. The Si₃N₄ slab isn't in its lowest form. The values here count from the slab as it was prepared, unless they say otherwise.", "definitions": "Energies are electronic ones, in eV, with no zero-point term. A binding energy, a top and a reaction energy count from the surface and the molecule apart, and are negative where they lie lower. A reaction's top is its highest saddle, or what stands in for one, and its products may lie higher still. Its barrier is that top above the whole molecule's bound state, as it's given. No barrier was searched between that state and the gas or a path's start, so the desorption barrier is taken as the binding's size. A reaction's values are those of the site where its path was followed, and its product may lie lower at another. A table of the fastest reaction's rates takes each method's own fastest at each temperature. But on a layer each reaction's way in from the gas was followed too, and gives the top where it's the harder step. A layer's loss counts from the intact layer, with any co-reactant apart. It's that of one of the better-held molecules, so a weaker one may go sooner, and the last ones later. A method that has no value for it is given r²SCAN+rVV10's in the fates. Those and the uptakes are a freshly dosed layer's, before any co-reactant. A star marks what is bound to the surface, and ·H a molecule or ligand that has taken up a hydrogen.", "rates": {"about": "Rates are by transition-state theory, from each named method's energies on r²SCAN+rVV10's structures, with a value for each temperature. The spread is the range of the methods' logarithms. rev-vdW-DF2 and optB88-vdW are close kin, so their agreement shows little. Gases are ideal, with their translation, rigid rotation, symmetry number and spin. Calculated vibrations are r²SCAN+rVV10's harmonic ones, of the whole molecule and of the surface's light atoms that it engages. A small imaginary one counts as real, and any under 50 cm⁻¹ is raised to that. Estimated vibrations come from a rule of ours, which turns a gas's rigid motions into soft vibrations and is fitted to calculated ones, so their prefactors are only typical ones. On 919 calculated states, most of them outside that fit, it misses the free energy's thermal part by 12% on average (about 13-fold in a rate at 280 °C), and by far more with bulky ligands, so it's shifted to match a like calculated state where there is one. For a bulky precursor that is bonded or reacting on an insulator's layer, that shift instead comes from fits of ours to how tightly its structure is held, made on about 4,000 calculated states. With each face left out in turn, they miss those states' thermal part by 5% on average (about threefold in a rate at 250 °C). They're less sure in the most crowded states, and at a top that is no saddle. On a conductor's layer the same fits are used, and are less sure, since they were made on insulators. They're corrected there by half of their mean miss on the clean face, for that precursor or else for others. Every site is taken to cover 0.2 nm², to match the calculated one, to ignore its neighbours and to trap each molecule that strikes it while it's empty. Desorption follows from that by detailed balance. “At once” marks a constant over kT/h, about 10¹³ s⁻¹, where this theory fails and no spread is given. A reaction's rate is how fast an unreacted site is converted for good, if that were its only reaction. A product can fall back until its by-product leaves, or until a further step uses it up, which is assumed to take a second. Only the time that a site spends unreacted is counted, so a rate can exceed that step's. A layer's group that leaves as a molecule counts as lost only once it's in the gas. An H atom that splits off an arriving molecule on a metal is assumed not to return. The rate includes the wait for a molecule, so it can't exceed the collisions, and methods that all reach that limit may still differ on the barrier. Tunnelling, other conformers and a weakly bound molecule's free gliding are left out, so the spread isn't the whole error. These are single steps on an ideal face, and not rates of growth.", "celsius": [150, 250, 350], "pressures_Pa": {"precursor": 10, "inhibitor": 100, "co-reactant": 100}}, "surfaces": {"TiN(100)": {"is": "bare TiN(100)", "work_function_eV": {"r²SCAN+rVV10": 2.79}}, "Si₃N₄": {"is": "amorphous Si₃N₄ with 4.3 NH₂ and 4.3 NH per nm²", "note": "This is one patch of 1.2 nm² of one glass, whose sites differ from each other and from other patches'. Its top has tetrahedra that share an edge, which may be unusually reactive.", "slab's_band_edges_from_the_vacuum_eV": {"r²SCAN+rVV10": {"highest_filled": -4.53, "lowest_empty": -0.76}, "HSE06-D3(BJ)": {"highest_filled": -5.15, "lowest_empty": -0.75}}}}, "precursor_on_the_clean_surfaces": {"Si₃N₄": {"cell": "1.16 nm², 105 atoms before the gas, 1×1 k-points and 570 eV", "whole_molecule": {"held_by": "no bond or hydrogen bond, going by distances", "shortest_distances_Å": {"its H to the face's Si": 2.94}, "bader_charge_of_the_bound_molecule_e": -0.02, "binding_energy_eV": {"r²SCAN+rVV10": -0.94, "rev-vdW-DF2": -0.82, "optB88-vdW": -1.08, "HSE06-D3(BJ)": -1.07, "ωB97M-V": -1.07, "spread": "0.26 eV (28%)"}, "vibrations": "calculated", "desorption": {"log10_prefactor_per_second_at_250_C": 18.2, "log10_rate_constant_per_second": {"r²SCAN+rVV10": [8.3, 10.2, 11.4], "rev-vdW-DF2": [9.7, 11.4, 12.4], "optB88-vdW": [6.5, 8.8, 10.3], "HSE06-D3(BJ)": [6.7, 8.9, 10.4], "ωB97M-V": [6.7, 8.9, 10.4], "spread": [3.2, 2.6, 2.1]}}}, "fastest_reaction_by_r²SCAN+rVV10_at_250_C": {"equation": "N–H* + Ir(MeCp)(chd) → N–Ir(chd)* + MeCpH", "sort": "exchange of its MeCp with the face's N–H", "lengths_at_its_top_Å": {"N–H, parting": 1.38, "H–C, forming": 1.34, "Ir–N, forming": 2.26}, "reaction_energy_with_the_by_product_in_the_gas_eV": {"r²SCAN+rVV10": 0.83, "rev-vdW-DF2": 0.74, "optB88-vdW": 0.56, "HSE06-D3(BJ)": 0.79, "ωB97M-V": 0.99, "spread": "0.43 eV (52%)"}, "desorption_barrier_of_the_by_product_eV": {"r²SCAN+rVV10": 0.61, "rev-vdW-DF2": 0.48, "optB88-vdW": 0.57, "HSE06-D3(BJ)": 0.58, "ωB97M-V": 0.65, "spread": "0.17 eV (28%)"}, "vibrations": "calculated", "log10_prefactor_per_second_at_250_C": 12.0, "notes_on_the_results": {"doubts": ["A neighbouring proton served, and at the path's end its group hasn't got the reacting group's own in return."]}}, "other_reactions": [{"equation": "N–H* + Ir(MeCp)(chd) → N–Ir(MeCp)(chd·H)*", "doubts": ["Some of these results are doubtful; see the notes after them."], "r²SCAN+rVV10": {"reaction_energy_eV": 0.08}, "notes_on_the_results": {"doubts": ["At 250 °C its product mostly falls back.", "Its saddle is very loose, or another motion's.", "Its reaction energy is that of a lower form of the product, to which no way was calculated."]}}, {"equation": "Ir(MeCp)(chd) → Ir(MeCp)* + chd", "doubts": ["Some of these results are doubtful; see the notes after them."], "r²SCAN+rVV10": {"reaction_energy_with_the_by_product_in_the_gas_eV": 2.17}, "notes_on_the_results": {"doubts": ["Another proposed path, which might be lower, came to nothing in DFT.", "A stretch of its way has no located saddle, and a higher one may lie there.", "One of its bonds parts where no saddle was located, so its saddle is that of another stage."]}}]}}, "inhibitor_on_the_clean_surfaces": {"TiN(100)": {"cell": "1.16 nm², 104 atoms before the gas, 3×3 k-points and 510 eV", "whole_molecule": {"held_by": "1 bond between its S and the face's Ti", "shortest_distances_Å": {"its S to the face's Ti": 2.68}, "bader_charge_of_the_bound_molecule_e": -0.04, "binding_energy_eV": {"r²SCAN+rVV10": -1.06, "rev-vdW-DF2": -0.93, "optB88-vdW": -1.07, "spread": "0.14 eV (13%)"}, "vibrations": "calculated", "desorption": {"log10_prefactor_per_second_at_250_C": 17.6, "log10_rate_constant_per_second": {"r²SCAN+rVV10": [6.0, 8.3, 9.8], "rev-vdW-DF2": [9.6, 10.8], "optB88-vdW": [5.9, 8.2, 9.7]}}}, "fastest_reaction_by_r²SCAN+rVV10_at_250_C": {"equation": "BuSH → SBu* + H*, by S–H scission, with the H going to the face's N", "doubts": ["Some of these results are doubtful; see the notes after them."], "sort": "scission of its S–H bond at the face's N", "lengths_at_its_top_Å": {"S–H, parting": 1.55, "H–N, forming": 1.45}, "bader_charge_of_the_gas's_atoms_at_its_end_e": -0.27, "vibrations": "calculated and estimated", "log10_prefactor_per_second_at_250_C": 13.4, "notes_on_the_results": {"doubts": ["By r²SCAN+rVV10 at 250 °C its H could return within a second, so its rate holds only if that H is carried off."]}}, "other_reactions": [{"equation": "BuSH → SBu* + H*, by S–H scission, on the face's metal atoms"}, {"equation": "BuSH → SH* + C₄H₉*"}]}, "Si₃N₄": {"cell": "1.16 nm², 105 atoms before the gas, 1×1 k-points and 510 eV", "whole_molecule": {"held_by": "1 hydrogen bond between its H and the face's N and 1 hydrogen bond between its S and the face's H", "shortest_distances_Å": {"its H to the face's N": 2.03, "its S to the face's H": 2.5}, "bader_charge_of_the_bound_molecule_e": -0.04, "binding_energy_eV": {"r²SCAN+rVV10": -0.77, "rev-vdW-DF2": -0.71, "optB88-vdW": -0.87, "HSE06-D3(BJ)": -0.88, "ωB97M-V": -0.77, "spread": "0.17 eV (22%)"}, "vibrations": "calculated", "desorption": {"log10_prefactor_per_second_at_250_C": 17.4, "log10_rate_constant_per_second": {"r²SCAN+rVV10": [9.4, 10.9, 11.9], "rev-vdW-DF2": [10.1, 11.5, 12.4], "optB88-vdW": [8.2, 9.9, 11.1], "HSE06-D3(BJ)": [8.0, 9.8, 11.0], "ωB97M-V": [9.4, 10.9, 11.9], "spread": [2.1, 1.7, 1.4]}}}, "fastest_reaction_by_r²SCAN+rVV10_at_250_C": {"equation": "NH₂* + BuSH → SBu* + NH₃", "sort": "condensation of its S–H with the face's N–H group", "lengths_at_its_top_Å": {"S–H, parting": 2.42, "H–N, forming": 1.02, "Si–S, forming": 2.84}, "reaction_energy_with_the_by_product_in_the_gas_eV": {"r²SCAN+rVV10": -0.19, "rev-vdW-DF2": -0.22, "optB88-vdW": -0.29, "HSE06-D3(BJ)": -0.34, "ωB97M-V": -0.2, "spread": "0.15 eV (79%)"}, "the_same_with_the_product_settled_to_a_lower_form_which_the_rates_do_not_use_eV": {"r²SCAN+rVV10": -0.32, "rev-vdW-DF2": -0.33, "optB88-vdW": -0.42, "HSE06-D3(BJ)": -0.46, "ωB97M-V": -0.36, "spread": "0.14 eV (44%)"}, "desorption_barrier_of_the_by_product_eV": {"r²SCAN+rVV10": 0.54, "rev-vdW-DF2": 0.51, "optB88-vdW": 0.57, "HSE06-D3(BJ)": 0.56, "ωB97M-V": 0.55, "spread": "0.06 eV (11%)"}, "vibrations": "calculated", "log10_prefactor_per_second_at_250_C": 11.6}, "other_reactions": [{"equation": "BuSH → SBu* + H*, by S–H scission, opening one of the face's Si–N bonds", "notes_on_the_results": {"doubts": ["At 250 °C its product mostly falls back."]}}]}}, "inhibitor_layers": {"TiN(100)": {"form": "a layer of C₄H₉S from BuSH, held by S–Ti bonds (BuSH → C₄H₉S* + ½ H₂)", "doubts": ["Some of these results are doubtful; see the notes after them."], "molecules_in_the_cell": 10, "bonds_to_the_face": {"S–Ti": {"for_each_molecule": 1.8, "mean_Å": 2.59}}, "share_of_the_face_hidden_from_above": 1.0, "widest_opening_from_above_Å": 0.1, "widest_opening_with_one_missing_Å": 0.3, "energy_of_adding_the_first_eV": {"r²SCAN+rVV10": -1.57, "rev-vdW-DF2": -1.33, "optB88-vdW": -1.49, "spread": "0.24 eV (15%)"}, "loss_by_heat": {"equation": "C₄H₉S* → C₄H₉* + S*", "doubts": ["Like thiolates on this face pass their alkyl to a neighbour's S, over far lower tops. No such path was calculated here, so the layer may go sooner than this.", "Some of these results are doubtful; see the notes after them."], "reaction_energy_eV": {"r²SCAN+rVV10": 2.25, "rev-vdW-DF2": 2.47, "optB88-vdW": 2.38, "spread": "0.22 eV (10%)"}, "vibrations": "calculated and estimated", "notes_on_the_results": {"doubts": ["By r²SCAN+rVV10 at 250 °C its product mostly falls back, so its rate of crossing is an upper limit on its decomposing by this path.", "A stretch of its way has no located saddle, and a higher one may lie there.", "In C₄H₉S* → C₄H₉* + S* nothing was followed to the gas. Its products lie where the path ended, which may be far above their lowest places. So the molecule may decompose nearly as fast as it crosses that top.", "The layer is crowded, in that its weakest molecule gains up to 0.6 eV less than a lone one in r²SCAN+rVV10. Any one molecule's loss can relieve that, so a fast loss may only thin the layer."]}}, "loss_by_H₂": {"equation": "C₄H₉S* + H₂ → BuSH + H* (one of its paths)", "doubts": ["Some of these results are doubtful; see the notes after them."], "vibrations": "calculated", "notes_on_the_results": {"doubts": ["A stretch of its way has no located saddle, and a higher one may lie there.", "This is of H₂'s binding. No bound state of the whole molecule was found.", "The layer is crowded, in that its weakest molecule gains up to 0.6 eV less than a lone one in r²SCAN+rVV10. Any one molecule's loss can relieve that, so a fast loss may only thin the layer."]}}, "notes_on_the_results": {"doubts": ["The program warned of the cell with 8 molecules (density in vacuum).", "The program warned of the cell with 10 molecules (density in vacuum).", "The program warned of the cell with 11 molecules (density in vacuum)."]}}, "Si₃N₄": {"height_Å": 4.0, "bonds_to_the_face": {"S–Si": {"for_each_molecule": 1.0, "mean_Å": 2.16}}, "share_of_the_face_hidden_from_above": 0.75, "widest_opening_with_one_missing_Å": 5.9, "face's_protons_left_in_the_cell": {"N–H": 9}, "energy_of_adding_the_first_eV": {"r²SCAN+rVV10": -0.42, "rev-vdW-DF2": -0.42, "optB88-vdW": -0.54, "HSE06-D3(BJ)": -0.61, "ωB97M-V": -0.45, "spread": "0.19 eV (45%)"}, "notes_on_the_results": {"doubts": ["By r²SCAN+rVV10 this form wouldn't be taken up in 100 s at 100 Pa and then stay for a second, between 100 and 300 °C, so the layer may not form."]}}}, "precursor_on_a_full_layer": {"TiN(100)": {"cell": "1.78 nm², with 300 atoms in the slab and its layer, 2×2 k-points and a cutoff of 570 eV", "whole_molecule": {"held_by": "no bond or hydrogen bond, going by distances", "shortest_distances_Å": {"its Ir to an inhibitor's H": 3.06}, "height_of_its_Ir_above_the_undisturbed_layer's_highest_heavy_atom_Å": 3.6, "bader_charge_of_the_bound_molecule_e": 0.01, "binding_energy_eV": {"r²SCAN+rVV10": -0.49, "rev-vdW-DF2": -0.43, "optB88-vdW": -0.65, "spread": "0.22 eV (45%)"}, "vibrations": "estimated", "desorption": {"log10_rate_constant_per_second": {"r²SCAN+rVV10": ["at once", "at once", "at once"], "rev-vdW-DF2": ["at once", "at once", "at once"], "optB88-vdW": [11.8, "at once", "at once"]}}}, "notes_on_the_results": {"doubts": ["The search met a form of the layer that lies 0.61 eV below the one that it was given, and its energies count from that."]}}, "Si₃N₄": "It wasn't calculated, since this layer isn't shown to stay at any of these temperatures, by any of the methods."}, "precursor_on_a_layer_with_one_molecule_missing": {"TiN(100)": {"cell": "1.78 nm², with 286 atoms in the slab and its layer, 2×2 k-points and a cutoff of 570 eV", "whole_molecule": {"held_by": "no bond or hydrogen bond, going by distances", "shortest_distances_Å": {"its H to an inhibitor's H": 2.16}, "height_of_its_Ir_above_the_undisturbed_layer's_highest_heavy_atom_Å": 2.5, "bader_charge_of_the_bound_molecule_e": 0.0, "binding_energy_eV": {"r²SCAN+rVV10": -0.62, "rev-vdW-DF2": -0.55, "optB88-vdW": -0.82, "spread": "0.27 eV (44%)"}, "vibrations": "estimated", "desorption": {"log10_rate_constant_per_second": {"r²SCAN+rVV10": [12.3, "at once", "at once"], "rev-vdW-DF2": ["at once", "at once", "at once"], "optB88-vdW": [9.8, 11.4, 12.5]}}}, "notes_on_the_results": {"doubts": ["The search met a form of the layer that lies 0.19 eV below the one that it was given, and its energies count from that."]}}, "Si₃N₄": "It wasn't calculated, since this layer isn't shown to stay at any of these temperatures, by any of the methods."}, "comparison": {"about": "These are calculated steps on ideal slabs, and no forecast of whether or where a film grows, even where the methods agree. A rule that we built on such steps called 22 of 50 published cases of selective deposition rightly (44%), where always saying “no selectivity” gets 25. What follows comes from the same states as the rates above. The precursor's uptake is how often an empty site gains it for at least a second. Where the bound molecule stays that long, every collision is assumed to count, less any that a calculated saddle before that state turns back. Otherwise it's the collisions times the chance of its likeliest reaction that leaves its central atom there. It has a range where a product can fall back or carry that atom off, or where the whole molecule, if it ignored its neighbours, would fill most sites but leaves within a second, as the further step that uses that state up takes a second or no time. Where r²SCAN+rVV10 has a by-product leave within that second, its calculated exit is the further step, and gives no range. By our own criterion the inhibitor stays where a lone molecule takes the layer's form within 100 s at 100 Pa, and then can't return to the gas within a second. A form that loses an H to a metal, or an acidic one to a bare metallic nitride's N or a metal's adsorbed O (whose hop to the metal is assumed), stays instead unless it's over 0.2 eV uphill in free energy, with that H adsorbed or gone as H₂ at 0.1 Pa, and always where we lack the H's energy. The layer is then taken to be complete, unless heat removes one of its molecules, or takes one over the top of a scission on a metal (other than a β hydrogen's), within a second, which may only thin it, and the precursor then has no rate. Nor has it where a form that wouldn't last crosses such a top, or loses one of two fragments other than H, sooner than it returns to the gas. Otherwise, where no form stays the surface is taken to be clean, though a few molecules may still break there, and where only another form does, whose layer wasn't calculated, the precursor has no rate. A layer is full by our own cut-off on what a further molecule gains, and a missing molecule's site is as it was before the inhibitor came. Further bonds, cross-links and reactions of a molecule's leftover ligands are left out, and only a few sorts of loss were searched. A form that has given off a by-product is assumed not to return, though on a hydroxylated oxide it might, by taking a neighbouring OH's proton.", "the_inhibitor's_fate": {"TiN(100)": {"note": "These leave out a possible way of decomposing, which wasn't searched.", "r²SCAN+rVV10": ["stays", "stays", "stays"], "rev-vdW-DF2": ["stays", "stays", "stays"], "optB88-vdW": ["stays", "stays", "stays"]}, "Si₃N₄": {"r²SCAN+rVV10": ["reacts too slowly to stay", "reacts too slowly to stay", "reacts too slowly to stay"], "rev-vdW-DF2": ["reacts too slowly to stay", "reacts too slowly to stay", "reacts too slowly to stay"], "optB88-vdW": ["reacts too slowly to stay", "reacts too slowly to stay", "reacts too slowly to stay"], "HSE06-D3(BJ)": ["reacts too slowly to stay", "reacts too slowly to stay", "reacts too slowly to stay"], "ωB97M-V": ["reacts too slowly to stay", "reacts too slowly to stay", "reacts too slowly to stay"]}}, "log10_of_the_precursor's_uptake_on_TiN(100)_over_that_on_Si₃N₄": {"without the inhibitor": {"r²SCAN+rVV10": [16.9, 14.8, 13.4], "rev-vdW-DF2": [17.1, 15.0, "12.0 to 13.6"], "optB88-vdW": [14.2, 12.7, 11.6], "spread": [2.9, 2.3, 2.0]}}, "at_250_C": {"the inhibitor": "By r²SCAN+rVV10, on TiN(100) the inhibitor stays, and on Si₃N₄ it reacts too slowly to stay. On TiN(100) the layer's form lasts only if the H that it loses is carried off. On TiN(100) the layer may decompose far sooner than calculated, by a scission that wasn't searched. On Si₃N₄ the inhibitor would react in about 10^4.7 s, so a longer dose or a slightly lower barrier would leave some of it.", "without the inhibitor": "By r²SCAN+rVV10, on TiN(100) the precursor is taken up by reacting (Ir(MeCp)(chd) → Ir(chd)* + MeCp*), at about 10^4 s⁻¹. On TiN(100) part of that reaction's way has no calculated top, so the rate may be too high. On Si₃N₄ the precursor is taken up by reacting (N–H* + Ir(MeCp)(chd) → N–Ir(chd)* + MeCpH), at under 10^-10 s⁻¹. On Si₃N₄ part of that reaction's way has no calculated top, so the rate may be too high. Its calculated uptake is at least tenfold faster on TiN(100) by all 3 methods."}}, "run_times": {"about": "Measured hours of all the calculations that this pair draws on, most of which other records share. A card is a GPU.", "programs": ["dft", "dft", "PET-MAD-S 1.6.0", "simple-dftd3 1.7"], "r²SCAN+rVV10": {"core_hours": 3669.91}, "rev-vdW-DF2": {"core_hours": 215.73}, "optB88-vdW": {"core_hours": 241.77}, "HSE06-D3(BJ)": {"core_hours": 21.27, "card_hours": 0.07}, "ωB97M-V": {"core_hours": 45.8, "card_hours": 0.12}, "searches, and other runs": {"core_hours": 1198.56, "card_hours": 0.32}}}